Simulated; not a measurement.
{"formula": "SrCaPd2Zn", "space_group": "Imm2", "property": "surface energy and work function", "of": {"face": "(0 1 1)", "terminations": ["Ca, with Pd at 0.26 Å beneath it as cut", "Sr, with Pd at 0.24 Å beneath it as cut"]}, "method": {"name": "r²SCAN on a slab", "program": "dft", "known_error": "In our r²SCAN tests, work functions were 0.2 eV too low on average and up to 0.7 (37 faces of 16 crystals), and five elements' mean surface energies within 21% of measurement; compounds' are untested."}, "notes": ["The surface stress is rough: in our test on one face of a metal, it went from 0.8 to 1.9 N/m with the mesh and the thickness.", "The cut breaks 12.9 Sr–Ca (3.56 to 3.73 Å), 8.6 Ca–Pd (3.14 Å), 8.6 Sr–Pd (3.16 Å), 4.3 Ca–Zn (3.39 Å), 4.3 Pd–Pd (2.88 Å) and 4.3 Sr–Zn (3.40 Å) bonds per nm², for the two new faces together.", "The slab's two sides differ, so its energy and stress are their means, and any pair of numbers is in the order of the terminations.", "The slab is bare and stoichiometric. A learned potential (PET-OMat) chose its cut and starting positions, from which r²SCAN relaxed it, with its middle held. A reconstruction may have been missed, and no other thickness was tried."], "values": {"mean_surface_energy_J_per_m2": 0.8, "work_function_eV": [3.02, 2.63], "mean_tensile_surface_stress_averaged_over_directions_N_per_m": 1.2, "outer_atoms_move_out_from_slab_middle_A": [{"Ca": 0.08}, {"Sr": 0.21}]}, "structure": {"cell": {"a": 4.316, "b": 5.781, "c": 9.06}, "sites": [["Sr", "2a", 0, 0, 0], ["Ca", "2a", 0, 0, 0.3932], ["Pd", "4d", 0, 0.2513, 0.6985], ["Zn", "2b", 0, 0.5, 0.1973]], "relaxed_in": "r²SCAN", "starting_structure": "a calculated one from the Open Quantum Materials Database", "slab": {"atoms": 15, "thickness_A": 14.6, "surface_cell": {"a": 4.32, "b": 5.79, "gamma": 68.1}}}, "ground_state": {"method": "r²SCAN", "program": "dft", "energy_above_hull_meV_per_atom": 8, "magnetic_order": "none"}, "notes_on_the_results": {"notes": ["Another cut of this face gives 0.87 J/m², as the mean of its two sides."]}, "run_times": {"this_property": ["The learned potential PET-OMat, first guess at the structure, which DFT may not use (5 atoms): 16 s on 4 vCPUs (Intel Xeon).", "The learned potential PET-OMat, screening and relaxations of candidate slabs, 3 runs (at most 112 atoms): from 29 s (1 face) to 97 s (13 faces) on 16 vCPUs, summing to 2.7 min.", "r²SCAN relaxation in a fixed cell, 5 runs (cell with vacuum, 4 steps): from 19 s (15 atoms, 63 k-points) to 87 s (15 atoms, 81 k-points) on 16 vCPUs, summing to 3.8 min.", "r²SCAN single point, 7 runs: from 21 s (15 atoms, 169 k-points, cell with vacuum) to 89 s (10 atoms, 1,020 k-points) on 16 vCPUs, summing to 7.2 min.", "r²SCAN single point, 2 runs (5 atoms): 76 s (1,700 k-points) and 2.5 min (1,950 k-points) on 4 vCPUs (Intel Xeon).", "Together these used 3.9 vCPU-hours.", "These runs were for 5 cuts of its faces together."]}}